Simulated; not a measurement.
{"step": "SiFI2* → SiFI* + I*", "face": "IrSi(011)", "about": "Part of a network of reactions for the thermal atomic layer deposition of IrSi on itself. The slab was cut from the crystal at rev-vdW-DF2's lattice (a = 5.556, b = 3.295, c = 6.265 Å), and is 7.4 Å thick, with its lowest 50% of atoms held and Si outermost. In rev-vdW-DF2 it had the lowest surface energy, by only 1 to 3%, of 38 endings of 9 low-index faces that aren't polar, each in its smallest cell, at chemical potentials midway between those of the film's equilibria with its two neighbouring solids. In rev-vdW-DF2's tests of this slab with Cl, CO and an adatom, a finer k-mesh than the energies' moved an energy of adsorption by up to 0.03 eV (1.6%), and more held layers by 0.07 eV (4.1%), where the percentages are of those energies' mean size.", "method": "Plane-wave PAW DFT in our DFT code. rev-vdW-DF2 made the structures and vibrations, from starts that learned potentials proposed, and r²SCAN+rVV10, optB88-vdW and RPBE are single points on those structures. optB88-vdW is close kin to rev-vdW-DF2, so their agreement shows little, and RPBE has no dispersion, so it binds large fragments too weakly. A star marks what is adsorbed. Each fragment is alone in its cell on a clean face, where a film that grows is crowded and rough. Energies are electronic, with no zero-point energy unless they say so. The slab is Ir48Si48, with its lowest 48 atoms held, in a cell of 1.57 nm² by 22.5 Å, with a dipole correction. Its k-mesh is 2×2 shifted for structures and 2×2 shifted for energies, which are extrapolated from a Gaussian smearing of 0.2 eV. Each energy had a search for lower electronic states. rev-vdW-DF2's also tested for a magnet, and the other methods have spin only where it found one. Wavenumbers are with the slab held still, so by the reduced mass the stretch of a bond to one of its atoms is too low, by up to about half where that atom is much the lighter. Reactants and products are each at their lowest found, and apart, from runs that aren't among those timed here. Atoms count as bonded within 1.22 times the sum of their covalent radii plus 0.1 Å, and hollows of different stacking aren't told apart.", "search": "The learned potential PET-MAD began 18 scans and 40 guesses with the bonds half made, and refined the lowest, which it also tried at 24 other places. Another learned potential climbed from 32 copies of the lowest tops. DFT tried 2 of the lowest paths, and a lower one may exist. Moves between sites and conformers are taken to be faster than the step. One calculator jumped between all these structures, which is the likely cause of any warning on its trajectory's energy.", "known_errors": ["Against 15 barriers of small molecules on Ru, Rh, Ir and NiAl, derived from measurements (three are those of functionals that match molecular beams, one of them RPBE), the mean absolute error was 0.41 eV (46% of the mean size) in rev-vdW-DF2, 0.50 (55%) in r²SCAN+rVV10, 0.35 (39%) in optB88-vdW and 0.16 (18%) in RPBE. On average rev-vdW-DF2 put the 7 from the gas 0.56 eV (77%) too low, the 5 splittings on the surface 0.29 eV (31%) too low and the 3 recombinations 0.28 eV (22%) too high. In rev-vdW-DF2, 29 differences between them of over 0.2 eV (0.87 on average) were 58% off, and 86% had the right sign. So rev-vdW-DF2 missed our pass mark (0.2 eV and 25%, with differences under 50% off and 85% right in sign). RPBE met it. Trends between faces are barely tested. No measured case had a halogen, a precursor or a large ligand, or was on Mo or a silicide.", "A random 162 steps were searched again on PET-MAD alone, about three times as hard and from another seed. In rev-vdW-DF2 its top was over 0.1 eV lower (about 14% of a typical barrier) in 24, and that much higher in 11. Only 10 of the lower ones were converged saddles that lead to the products, and those were at most 0.5 eV lower.", "As a test of the program alone, VASP made r²SCAN+rVV10 single points on the same structures for 1099 steps of smaller fragments without spin. Its barriers differed from our DFT code's by a mean 0.004 eV (0.6% of their mean size), and by at most 0.03."], "outcome": "The top is a saddle that was converged on DFT's forces, with a negative curvature along its mode. DFT relaxations from its two sides gave the structures before and after it. Those could stop at 0.05 eV/Å, so either may be a shelf and no true minimum.", "top_above_the_reactants_eV": {"rev-vdW-DF2": 0.1, "r²SCAN+rVV10": 0.12, "optB88-vdW": 0.09, "RPBE": 0.19, "range": "0.10 eV, 80% of their mean size (0.03 eV without RPBE)"}, "reaction_energy_eV": {"rev-vdW-DF2": -0.67, "r²SCAN+rVV10": -0.76, "optB88-vdW": -0.66, "RPBE": -0.74, "range": "0.10 eV, 14% of their mean size (0.10 eV without RPBE)", "signs": "agree"}, "rates": {"about": "By transition-state theory, at kT/h over the highest in free energy of the top and the two sides, with no tunnelling, diffusion or count of equivalent paths. Where two fragments meet, a constant is per site, and is to be multiplied by both coverages. The adsorbate's atoms vibrate harmonically on a rigid slab, with imaginary modes and those under 50 cm⁻¹ raised to that, which understates the entropy of what is loosely bound.", "°C": [200, 300, 400], "forward": {"rev-vdW-DF2_zero_point_change_to_the_top_eV": -0.01, "rev-vdW-DF2_prefactor_over_the_top_at_300_°C_per_s": "1.8e+12", "log10_rate_constant_per_s": {"rev-vdW-DF2": [11.2, 11.4, 11.6], "r²SCAN+rVV10": [11.0, 11.2, 11.4], "optB88-vdW": [11.4, 11.5, 11.7], "RPBE": [10.3, 10.7, 10.9], "range": [1.1, 0.8, 0.8], "range_without_RPBE": [0.4, 0.3, 0.3]}}, "backward": {"rev-vdW-DF2_zero_point_change_to_the_top_eV": -0.01, "rev-vdW-DF2_prefactor_over_the_top_at_300_°C_per_s": "2.0e+12", "log10_rate_constant_per_s": {"rev-vdW-DF2": [4.2, 5.6, 6.6], "r²SCAN+rVV10": [3.0, 4.7, 5.8], "optB88-vdW": [4.4, 5.8, 6.8], "RPBE": [2.5, 4.2, 5.4], "range": [1.9, 1.6, 1.4], "range_without_RPBE": [1.4, 1.1, 1.0]}}}, "in_rev-vdW-DF2": {"apart": {"SiFI2*": "Si to 1 Ir; I to 1 Si (×2)", "SiFI*": "Si to 2 Ir; I to 1 Si", "I*": "I to 1 Si"}, "along_the_path": {"before": {"eV_against_the_top_on_the_structures_mesh": -0.02, "parting_Si2–I3_Å": 2.69, "bonded": "Si to 1 Ir; I to 1 Si"}, "top": {"eV_against_the_top_on_the_structures_mesh": 0.0, "parting_Si2–I3_Å": 2.78, "bonded": "Si to 2 Ir; I to 1 Si"}, "after": {"eV_against_the_top_on_the_structures_mesh": -0.67, "parting_Si2–I3_Å": 4.12, "bonded": "Si to 2 Ir; I to 1 Si (×2)"}}, "at_the_top": {"bonds_to_the_slab_Å": {"Si2–Ir(s)": [2.3, 2.83], "I3–Si(s)": [2.65]}, "own_bonds_Å": {"F1–Si2": 1.63, "Si2–I3": 2.78, "Si2–I4": 2.52}, "bader_charge_e": 0.19, "bader_charges_e": {"F1": -0.87, "Si2": 1.81, "I3": -0.33, "I4": -0.41}, "work_function_eV": {"clean": 4.95, "with_it": 5.0}, "d_band_centre_of_the_bonded_atoms_when_clean_eV": -2.11, "largest_move_of_a_slab_atom_Å": 0.25, "wavenumbers_cm-1": "7 16 31 53 70 104 135 183 188 269 386 766", "structure_Å": "F1 0.00 0.00 2.62; Si2 -1.22 -0.10 1.54; I3 -2.15 2.29 2.60; I4 -2.65 -1.78 2.75; Ir(s) -0.42 -0.51 -0.59; Ir(s) -3.02 0.50 -0.56; Si(s) -2.80 2.82 0.09"}}, "doubts": ["Some of these results are doubtful; see the notes after them."], "notes_on_the_results": {"doubts": ["On a rigid slab the saddle has no imaginary mode, so its lowest one is left out of the rates."]}, "run_times": ["a search for a fragment's poses with the learned potential PET-MAD (100 atoms): 386 s on 16 vCPUs (Intel Xeon).", "a search for a step's saddles with the learned potential PET-MAD (100 atoms): 1,138 s on 16 vCPUs (Intel Xeon).", "rev-vdW-DF2 search for a saddle and its ends in our DFT code, with the learned potential PET-MAD choosing the steps (100 atoms): 740 s on 16 vCPUs (AMD EPYC).", "rev-vdW-DF2 relaxation of a slab in our DFT code (96 atoms): 55 s on 16 vCPUs (AMD EPYC).", "rev-vdW-DF2 single point on a slab in our DFT code, with a search for lower electronic states, 3 runs (96 to 100 atoms): 24 to 241 s each on 16 vCPUs (AMD EPYC).", "r²SCAN+rVV10 single point on a slab in our DFT code, with a search for lower electronic states, 2 runs (96 to 100 atoms): 126 to 237 s each on 16 vCPUs (AMD EPYC, Intel Xeon).", "optB88-vdW single point on a slab in our DFT code, with a search for lower electronic states, 2 runs (96 to 100 atoms): 24 to 169 s each on 16 vCPUs (AMD EPYC, Intel Xeon).", "RPBE single point on a slab in our DFT code, with a search for lower electronic states, 2 runs (96 to 100 atoms): 22 to 41 s each on 16 vCPUs (AMD EPYC).", "searches for saddles and their ends with a learned potential, and not DFT (100 atoms): 11 s on one shared H100.", "rev-vdW-DF2 force constants of an adsorbate by finite differences in our DFT code (100 atoms): 599 s on 16 vCPUs (Intel Xeon)."]}